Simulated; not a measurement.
{"formula": "BiSnSbO6", "space_group": "P-31c", "property": "point defect", "of": {"defect": "N on O's site"}, "method": {"name": "DD-RSH-CAM supercell at one k-point, with the atoms held where r²SCAN left them after a search in PBEsol, and corrected for its size", "program": "VASP 6.6.1, with our DFT code for the band gap and the permittivities, and pydefect 0.10.1 for the correction", "known_error": "Four deep acceptors' levels were 0.4 to 1.2 eV deeper than measured."}, "notes": ["Charges from +3 to −1 were calculated, in a supercell of 72 atoms whose images lie 9.9 Å apart. There, at one mean-value k-point, away from Γ, VASP relaxed 17 defect structures with PBEsol, and then, with r²SCAN, the best at each charge that the defect held. A relaxation stops, often at its first step in the second functional, once it is predicted to gain under 4 meV more in the first or 8 meV in the second, and that gain is counted. One that runs out of steps may have up to 50 meV left. The size correction (after Kumagai and Oba) uses a static permittivity of 23 to 24 by axis.", "In our tests on nine oxides of Zn, Cd or main-group metals, DD-RSH-CAM's gap was always wider than the measured one, by 0.7 eV on average. So this gap may be too wide, and levels may lie nearer one edge or both than is given.", "The remaining notes are on the crystal's structure and ground state.", "With spin–orbit coupling a gap in r²SCAN is usually too narrow, so it needn't be nearer the real one than the gap without."], "caution": "Some of these results are doubtful; see the notes after them.", "values": {"host_band_gap_eV": 4.21, "stable_charges": [3, 2, 0, -1], "transition_levels": [{"charges": "+3/+2", "above_valence_band_eV": 0.73, "below_conduction_band_eV": 3.48}, {"charges": "+2/0", "above_valence_band_eV": 0.76, "below_conduction_band_eV": 3.46}, {"charges": "0/-1", "above_valence_band_eV": 1.93, "below_conduction_band_eV": 2.28}]}, "structure": {"cell": {"a": 5.359, "c": 9.925}, "sites": [["Bi", "2b", 0, 0, 0], ["Sn", "2c", "1/3", "2/3", 0.25], ["Sb", "2d", "2/3", "1/3", 0.25], ["O", "12i", 0.0104, 0.3699, 0.6395]], "relaxed_in": "r²SCAN", "starting_structure": "a calculated one from the Alexandria database"}, "ground_state": {"method": "r²SCAN", "program": "our DFT code", "energy_above_hull_meV_per_atom": 29, "magnetic_order": "none"}, "notes_on_the_results": {"notes": ["VASP then ran DD-RSH-CAM on five of the defect's structures and on the perfect cell, with the atoms held. Those are the states that were stable in r²SCAN or might become so, and the hybrid hasn't tested any other charge. The valence-band top is the perfect cell's highest level, moved by r²SCAN's step from its k-point to the true top, and the gap of 4.2 eV is DD-RSH-CAM's by our DFT code. These values leave out spin–orbit coupling, which narrows the ground state's gap by 0.38 eV. DD-RSH-CAM's share of exact exchange falls from 100% at short range to 21% at long range, which is the inverse of the crystal's electronic permittivity, and is half way between at 0.4 Å.", "As the Fermi level rises through the gap, the defect's charge goes from +3 to +2, then 0, then −1. (+3/+2) lies 0.73 eV above the valence-band top and 3.48 eV below the conduction-band bottom. (+2/0) lies 0.76 eV above the valence-band top and 3.46 eV below the conduction-band bottom. It takes more than one electron at once (negative U), and there the charge +1 lies 0.16 eV higher. (0/−1) lies 1.93 eV above the valence-band top and 2.28 eV below the conduction-band bottom.", "Counting from the valence-band top, the study from r²SCAN's energies, in HSE06's gap of 3.4 eV, has (+3/0) at 0.08 eV; (0/−1) at 1.20 eV. That puts (+3/0) 3.36 eV and (0/−1) 2.24 eV below HSE06's conduction-band bottom.", "At a charge of −1, it has 1 Sb at 1.99 Å, 1 Sn at 2.05 Å and 1 Bi at 2.21 Å, where O had 1 Sb at 1.99 Å, 1 Sn at 2.07 Å and 1 Bi at 2.40 Å. At a charge of 0, with one unpaired electron and 79% of the atoms' spin on one N, it has 1 Sb at 2.06 Å, 1 Sn at 2.12 Å and 1 Bi at 2.39 Å, where O had 1 Sb at 1.99 Å, 1 Sn at 2.07 Å and 1 Bi at 2.40 Å. At a charge of +2, with one unpaired electron and 88% of the atoms' spin on one N and one O, it has 1 O at 1.28 Å, 1 Sb at 2.04 Å and 1 Sn at 2.06 Å, where O had 1 Sb at 1.99 Å, 1 Sn at 2.07 Å and 1 Bi at 2.40 Å (of which 1 Bi is now 4.53 Å away), and lies 2.1 Å off the site, and one O atom has moved 0.8 Å away from the defect's site. At a charge of +3, it has 1 O at 1.21 Å, 1 Sb at 2.12 Å and 1 Sn at 2.14 Å, where O had 1 Sb at 1.99 Å, 1 Sn at 2.07 Å and 1 Bi at 2.40 Å (of which 1 Bi is now 4.55 Å away), and lies 2.2 Å off the site, and one O atom has moved 0.9 Å away from the defect's site.", "At a charge of +3, DD-RSH-CAM leaves a force of 1.1 eV/Å, net of any in the perfect cell, on an atom, so that state might gain up to some tenths of an eV by relaxing.", "At a charge of +2 and +3 it has moved so far that it is really an interstitial beside a vacancy. Only the nearest neighbours are listed, so longer bonds may be left out.", "The remaining notes are on the crystal's structure and ground state.", "Without spin–orbit coupling, a wide gap in r²SCAN of an oxide of Bi is typically within about 10% of the measured edge of absorption."]}, "run_times": {"this_property": ["Our DFT code, r²SCAN DFPT permittivity and Born charges with their ground state (18 atoms, 48 k-points, further k-points of its own for the field's response): 30 s on 16 vCPUs (AMD EPYC).", "Our DFT code, RPA@r²SCAN dielectric matrix at one q-point with its ground state (18 atoms, 4 k-points, 1,030 empty bands, 150 eV screening cutoff): 18 s on 16 vCPUs (AMD EPYC).", "Our DFT code, DD-RSH-CAM single point (18 atoms, 48 k-points): 35 s on 16 vCPUs (AMD EPYC).", "Our DFT code, r²SCAN single point (18 atoms, 48 k-points): 13 s on 4 vCPUs (AMD EPYC).", "Our DFT code, HSE06 single point (18 atoms, 48 k-points): 42 s on 16 vCPUs (AMD EPYC).", "Our DFT code, r²SCAN single point with band energies (18 atoms, 75 k-points, bands at 4 k-points): 10 s on 4 vCPUs (AMD EPYC).", "Our DFT code, r²SCAN DFPT Γ-point phonons, permittivity and Born charges with their ground state (18 atoms, 48 k-points, further k-points of its own for the field's response): 47 s on 16 vCPUs (AMD EPYC).", "pydefect, finite-size charge corrections, 23 runs: 2 to 3 s each on 4 vCPUs, summing to 48 s.", "Its runs, timed or not, include those on the perfect crystal, and the semilocal search for the defect's structures."]}}